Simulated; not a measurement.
{"formula": "Na3VS4", "space_group": "P-42_1c", "property": "effective masses", "method": {"name": "r²SCAN without spin–orbit coupling or phonons, as the bare bands' conductivity masses, averaged over each edge's carriers at 300 K", "program": "The DFT code and BoltzTraP2 26.3.1"}, "notes": ["A carrier's mass is the harmonic mean over directions.", "The distance to the next band is the least at one k-point, among the states within 0.1 eV of the edge.", "A density-of-states mass gives the effective density of states at 300 K, and can lie under the conductivity mass where a band isn't parabolic.", "Coordinates of k are in the reciprocal axes of the conventional cell.", "The remaining notes are on the crystal's structure and ground state.", "The gap in r²SCAN is typically 20 to 30% too narrow, by our tests."], "caution": "Some of these results are doubtful; see the notes after them.", "values": {"electron_mass_mₑ": 3.7, "electron_masses_by_direction_mₑ": {"in the ab plane": 3.2, "along c": 5.5}, "electron_density_of_states_mass_mₑ": 3.2, "effective_density_of_conduction_states_at_300_K_per_cm3": 1.4e+20, "conduction_bottom_at": "Γ", "distance_to_the_next_conduction_band_eV": 0.0, "hole_mass_mₑ": 4.0, "hole_masses_by_direction_mₑ": {"in the ab plane": 4.1, "along c": 3.9}, "hole_density_of_states_mass_mₑ": 4.5, "effective_density_of_valence_states_at_300_K_per_cm3": 2.4e+20, "valence_top_at": "near k = (0, 0, 0.4)", "distance_to_the_next_valence_band_eV": 0.0}, "structure": {"cell": {"a": 13.464, "c": 7.938}, "sites": [["Na", "4c", 0, 0, 0.2087], ["Na", "4d", 0, 0.5, 0.0774], ["Na", "8e", 0.0447, 0.2551, 0.355], ["Na", "8e", 0.2002, 0.7529, 0.0662], ["V", "8e", 0.0113, 0.7382, 0.781], ["S", "8e", 0.0091, 0.1867, 0.0146], ["S", "8e", 0.0798, 0.8384, 0.6053], ["S", "8e", 0.1084, 0.6129, 0.8207], ["S", "8e", 0.1289, 0.3107, 0.6784]], "relaxed_in": "r²SCAN", "starting_structure": "a measured one from the Crystallography Open Database"}, "ground_state": {"method": "r²SCAN", "program": "dft", "energy_above_hull_meV_per_atom": 0, "magnetic_order": "none"}, "notes_on_the_results": {"notes": ["The remaining notes are on the crystal's structure and ground state.", "Learned potentials relaxed some other structures of this formula and put them higher, and DFT didn't calculate them, so one may still be lower."], "on_the_method": {"known_error": "We have no test on bands as narrow as its electrons' and holes', whose masses depend strongly on the functional, and whose real carriers often hop as small polarons."}}, "run_times": {"this_property": ["r²SCAN single point with band energies, 6 runs (64 atoms, 8 k-points): from 21 s (bands at 1 k-point) to 30 min (bands at 320 k-points) on 16 vCPUs, summing to 58 min.", "BoltzTraP2, band interpolation and Boltzmann transport (64 atoms, 32 bands, 138 irreducible k-points): 4 s on 4 vCPUs (AMD EPYC).", "Together these used 15 vCPU-hours."]}}